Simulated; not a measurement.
{"formula": "Ti8FeAu3", "space_group": "P4/mmm", "property": "magnetic ground state among collinear orders", "method": {"name": "r²SCAN", "program": "dft", "known_error": "On metals of V to Ni other than oxides and halides in our tests, it told rightly whether a magnet has a net moment or is an antiferromagnet in 82 of 96, made strong magnets' net moments 14% too large on average, and gave moments to 13 of 22 that have no magnetic order. Its competing phases and elements may have used any of our builds. Put on one zero, their energies agreed within 0.13 meV per atom in nine of ten, but about one magnetic run in fifty ended in another state."}, "notes": ["The values leave out spin–orbit coupling.", "r²SCAN puts the magnetic metals Cr, Fe and Co too low in energy beside many of their compounds, so one that has been made can seem unstable, most of all where that element is among its competing phases."], "structure": {"cell": {"a": 2.983, "c": 21.893}, "sites": [["Ti", "2g", 0, 0, 0.1521], ["Ti", "2g", 0, 0, 0.3273], ["Ti", "2h", 0.5, 0.5, 0.0667], ["Ti", "2h", 0.5, 0.5, 0.4124], ["Fe", "1a", 0, 0, 0], ["Au", "1b", 0, 0, 0.5], ["Au", "2h", 0.5, 0.5, 0.2402]], "relaxed_in": "r²SCAN", "starting_structure": "a guess, made by putting other elements into a structure that a learned potential had relaxed, and scaling its cell"}, "values": {"magnetic_order": "none", "kind_of_order_is_decided_in_this_method": true, "net_moment_μB_per_formula_unit": 0.0}, "ground_state": {"method": "r²SCAN", "program": "dft", "energy_above_hull_meV_per_atom": 75}, "notes_on_the_results": {"notes": ["No lower state came from starting with parallel or opposed spins."]}}